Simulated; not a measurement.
{"formula": "La3Ag4In4", "space_group": "Immm", "property": "orbital make-up of the electronic states", "method": {"name": "r²SCAN, with Löwdin's projections of the states", "program": "our DFT code", "known_error": "In our tests on 61 crystals, our DFT code and VASP agreed within 0.05 eV on a centre and 1 point on a share nine times in ten, but another choice of orbitals often changes a share by 10 to 60% of itself, and typically moves a centre by 0.1 eV, or by 0.3 for an early metal's d and 0.7 for a metal's p."}, "notes": ["Our DFT code projects the states on free atoms' orbitals, made orthogonal by Löwdin's method, and our own script averages over energy, so counts and shares are approximate.", "A shell's centre is the mean energy of the middle 80% of its filled states, over all its element's atoms, and its marks are the means around their 10% and 90% points. Its count includes its share of the bonds, so a formally empty shell has one too.", "Energies are from the Fermi level, and states are counted down to −12 eV, or −17 for La 5d, In 5s and In 5p. A shell may have gaps between its marks, so its centre is a mean and needn't be a level. Weight in a distant band can pull a mark far out, and the centre too.", "Densities of states are of both spins, and are converged to about 5%, except beside narrow peaks and in dips. Those at the Fermi level are averaged over about 0.1 eV, so beside a steep edge they take in its tail.", "The rest of the states lies in shells that aren't named, such as most elements' outer s, or in no orbital, as between the atoms. Most metals' empty p shells aren't projected on, so their neighbours' counts and shares take in part of that weight.", "The d shell of La is wide enough to take in part of the neighbours' states, so its weight in the filled states and at the Fermi level can be too high.", "The f shell of La is empty in the free atom, so its count is mixed in from other states, and its weight in the filled states and at the Fermi level depends much on the projection.", "These states are calculated without spin–orbit coupling, which would split In 5p."], "caution": "The crystal's structure or ground state is in some doubt; see the notes after the results.", "structure": {"cell": {"a": 4.67, "b": 7.562, "c": 15.762}, "sites": [["La", "2a", 0, 0, 0], ["La", "4j", 0.5, 0, 0.3734], ["Ag", "4h", 0, 0.1888, 0.5], ["Ag", "4i", 0, 0, 0.2157], ["In", "8l", 0, 0.303, 0.3302]], "relaxed_in": "r²SCAN", "starting_structure": "a calculated one from the Alexandria database"}, "values": {"filled_shells": {"La 5d": {"electrons_per_atom": 2.2, "centre_eV": -1.89, "lower_mark_eV": -5.7, "upper_mark_eV": -0.2}, "La 4f": {"electrons_per_atom": 0.1, "centre_eV": -1.49, "lower_mark_eV": -5.0, "upper_mark_eV": -0.2}, "Ag 4d": {"electrons_per_atom": 9.7, "centre_eV": -5.21, "lower_mark_eV": -5.8, "upper_mark_eV": -4.6}, "In 5s": {"electrons_per_atom": 1.2, "centre_eV": -5.71, "lower_mark_eV": -7.8, "upper_mark_eV": -1.9}, "In 5p": {"electrons_per_atom": 2.3, "centre_eV": -2.43, "lower_mark_eV": -6.0, "upper_mark_eV": -0.5}}, "states_at_the_fermi_level_per_eV_per_atom": 0.67, "mean_states_per_eV_per_atom_in_ranges_from_the_fermi_level": {"−1.5 to 0 eV": 0.55, "−0.3 to 0 eV": 0.65, "0 to 0.3 eV": 0.75, "0 to 1.5 eV": 0.89}, "shares_at_the_fermi_level_percent": {"La 5d": 54, "In 5p": 23, "La 4f": 4, "Ag 4d": 3, "In 5s": 2, "the rest": 14}, "states_at_the_fermi_level_per_eV_per_atom_of_its_element": {"La 5d": 1.32, "La 4f": 0.11, "Ag 4d": 0.055, "In 5s": 0.033, "In 5p": 0.42}}, "ground_state": {"method": "r²SCAN", "program": "our DFT code", "energy_above_hull_meV_per_atom": 74, "magnetic_order": "ferromagnetic", "kind_of_order_is_decided_in_this_method": false}, "notes_on_the_results": {"notes": ["Within 1.5 eV of the Fermi level the density of states, per eV and atom and averaged over about 0.1 eV, is highest (3.97) at the upper end of that range. Within 1.5 eV of the Fermi level it is lowest (0.44) at −1.30 eV.", "The remaining notes are on the crystal's structure and ground state.", "The magnetic order is undecided, since the lowest states are too close to rank with confidence. DFT often gives a metal weak moments that the real one lacks, so this one's may not be real."]}, "run_times": {"this_property": ["Our DFT code, r²SCAN single point with density of states, 2 runs (11 atoms, 15×15×15 k-mesh for the density of states, spin-polarised): 4.0 min (8×8×8 k-mesh) and 5.2 min (12×12×12 k-mesh) on 16 vCPUs (AMD EPYC)."]}}